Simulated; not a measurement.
{"formula": "CaAu2F12", "space_group": "P-4m2", "property": "surface energy and band edges", "of": {"face": "(1 1 2)", "terminations": ["F, with half a plane of F at 0.41 Å, CaAuF (out of CaAu2F2) at 1.47 Å, F at 1.65 Å, half a plane of F at 2.45 Å, F at 2.57 Å, 2 F at 2.74 Å and 2 F at 3.00 Å beneath it as cut", "F, with half a plane of F at 0.41 Å, AuF (out of CaAu2F2) at 1.49 Å, F at 1.65 Å, half a plane of F at 2.44 Å, F at 2.57 Å, 2 F at 2.74 Å and 2 F at 3.00 Å beneath it as cut"]}, "method": {"name": "r²SCAN+rVV10 on a slab", "program": "dft"}, "notes": ["The cut isn't flat, but goes round some atoms.", "The cut breaks 4.4 Ca–F (2.48 Å) bonds per nm², for the two new faces together.", "The slab's two sides differ, so its energy and stress are their means, and any pair of numbers is in the order of the terminations.", "The slab is bare and stoichiometric. A learned potential (PET-OMat) chose its cut.", "The values leave out spin–orbit coupling.", "The remaining notes are on the crystal's structure and ground state.", "A real form can lie above another if it is made at high pressure or temperature. DFT can also misrank two forms, as r²SCAN puts rutile above anatase, and hcp Co above bcc.", "In our tests on compounds of Rh, Ir, Pd, Pt or Au with oxygen or a halogen, the gap in r²SCAN+rVV10 was typically 30 to 50% narrower than HSE06's, which may itself be too wide."], "caution": "Some of these results are doubtful; see the notes after them.", "structure": {"cell": {"a": 6.015, "c": 6.465}, "sites": [["Ca", "1a", 0, 0, 0], ["Au", "2g", 0, 0.5, 0.2391], ["F", "2g", 0, 0.5, 0.5316], ["F", "2g", 0, 0.5, 0.9435], ["F", "8l", 0.2066, 0.2579, 0.2282]], "relaxed_in": "r²SCAN+rVV10", "starting_structure": "a calculated one from the Materials Project", "slab": {"atoms": 105, "thickness_A": 18.0, "surface_cell": {"a": 8.51, "b": 10.68, "gamma": 90.0}}}, "values": {"mean_surface_energy_J_per_m2": null, "ionisation_energy_eV": null, "electron_affinity_eV": null}, "ground_state": {"method": "r²SCAN+rVV10", "program": "dft", "energy_above_hull_meV_per_atom": 34, "magnetic_order": "none"}, "notes_on_the_results": {"notes": ["As cut, the slab seems to have an electric field inside, from a polar cut or from charge that passes between its sides, and it wasn't relaxed. Another termination of this face needn't have one. Such a field tilts a slab's levels, and makes its energy depend on its thickness. So its figures are unreliable, and none is given as a value.", "The remaining notes are on the crystal's structure and ground state.", "The crystal lies 34 meV per atom above another structure of this formula, one built by analogy in space group C2."], "on_the_method": {"known_error": "None applies, since it gives no value."}}, "run_times": {"this_property": ["The learned potential PET-OMat, first guess at the structure, which DFT may not use (15 atoms): 10 s on 4 vCPUs (AMD EPYC).", "The learned potential PET-OMat, screening and relaxations of candidate slabs, 7 runs (at most 128 atoms): from 3.2 min (1 face) to 14 min (12 faces) on 16 vCPUs (AMD EPYC), summing to 42 min.", "r²SCAN+rVV10 single point, 16 runs: from 25 s (15 atoms, 891 k-points) to 9.2 min (135 atoms, 27 k-points, cell with vacuum) on 16 vCPUs (AMD EPYC), summing to 41 min.", "r²SCAN+rVV10 single point, 6 runs: from 10 s (15 atoms, 4×4×4 k-mesh) to 18 s (30 atoms, 36 k-points) on 4 vCPUs (AMD EPYC), summing to 90 s.", "r²SCAN+rVV10 relaxation in a fixed cell (90 atoms, 4 k-points, cell with vacuum, 15 steps): 2.2 min on 16 vCPUs (AMD EPYC).", "r²SCAN+rVV10 single point with band energies, 2 runs (15 atoms, bands at 1 k-point): 8 s (32 k-points) and 9 s (54 k-points) on 4 vCPUs (AMD EPYC).", "HSE06 single point with band energies, 2 runs (15 atoms, 54 k-points, bands at 1 k-point): 17 s each on 16 vCPUs (AMD EPYC).", "Together these used 23 vCPU-hours.", "These runs were for 6 cuts of its faces together."]}}